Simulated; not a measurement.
{"formula": "LaRhBi3", "space_group": "Pbcm", "property": "electric field gradients and quadrupole couplings", "method": {"name": "r²SCAN+rVV10", "program": "dft", "known_error": "In our tests on 74 crystals, 83 quadrupole couplings of various elements lay typically 10% from the measured ones, and within 25% four times in five, though small ones can be far off."}, "notes": ["The gradients are for atoms at rest. Vzz is the tensor's principal value of largest size. A coupling is the size of eQVzz/h, for the isotope's tabulated quadrupole moment Q (Stone, IAEA, INDC(NDS)-0833, 2021, and for Bi arXiv:2503.19488). A site's number counts its element's sites in the structure's order. The gradients are calculated with harder PAW data than usual, which can change the gradients at elements other than Bi by about a tenth.", "Spin–orbit coupling is left out, which can move the gradients at and beside Bi. In our tests it moved some heavy elements' by next to nothing, and Bi's in Bi₂Se₃ by over half."], "caution": "Some of these results are doubtful; see the notes after them.", "values": {"sites": {"La": {"Vzz_1e21_V_per_m2": 3.18, "asymmetry": 0.76, "isotope": "139La", "quadrupole_coupling_size_MHz": 15.8, "highest_NQR_line_MHz": 3.19}, "Rh": {"Vzz_1e21_V_per_m2": 1.44, "asymmetry": 0.08}, "Bi1": {"Vzz_1e21_V_per_m2": -82.3, "asymmetry": 0.04, "Vzz_axis": "along a", "isotope": "209Bi", "quadrupole_coupling_size_MHz": 840, "highest_NQR_line_MHz": 140}, "Bi2": {"Vzz_1e21_V_per_m2": 40.1, "asymmetry": 0.45, "Vzz_axis": "at 64° to its shortest bond (to Rh)", "isotope": "209Bi", "quadrupole_coupling_size_MHz": 409, "highest_NQR_line_MHz": 67.1}, "Bi3": {"Vzz_1e21_V_per_m2": -44.6, "asymmetry": 0.4, "Vzz_axis": "at 35° to its shortest bond (to Rh)", "isotope": "209Bi", "quadrupole_coupling_size_MHz": 455, "highest_NQR_line_MHz": 74.8}}}, "structure": {"cell": {"a": 13.302, "b": 6.465, "c": 6.306}, "sites": [["La", "4d", 0.1975, 0.0025, 0.25], ["Rh", "4c", 0.4038, 0.25, 0], ["Bi", "4c", 0.0011, 0.25, 0], ["Bi", "4d", 0.277, 0.4994, 0.25], ["Bi", "4d", 0.4422, 0.8992, 0.25]], "relaxed_in": "r²SCAN+rVV10", "starting_structure": "a calculated one from the Alexandria database"}, "ground_state": {"method": "r²SCAN+rVV10", "program": "dft", "energy_above_hull_meV_per_atom": 31, "magnetic_order": "none"}, "notes_on_the_results": {"notes": ["By Löwdin's projections, Bi1's p orbital along the axis of Vzz holds 1.36 electrons, and the two across it 0.99 each on average; Bi2's p orbital along the axis of Vzz holds 1.07 electrons, and the two across it 1.20 each on average; Bi3's p orbital along the axis of Vzz holds 1.13 electrons, and the two across it 0.98 each on average. These counts move charge from anions to cations, so they compare only between sites with like neighbours, and to about 0.03 electron. In our tests such counts followed large changes of a gradient, but not always those of about 10%.", "At La and Rh, a coarser mesh of k-points may change the gradient by up to a quarter, or by 0.04 × 10²¹ V/m² where it is small."]}, "run_times": {"this_property": ["r²SCAN+rVV10 single point with electric field gradients, 2 runs (20 atoms, 800 eV cutoff): 2.6 min (180 k-points) and 5.1 min (360 k-points) on 16 vCPUs (Intel Xeon).", "r²SCAN+rVV10 single point (20 atoms, 180 k-points): 62 s on 16 vCPUs (Intel Xeon).", "Together these used 2.3 vCPU-hours."]}}